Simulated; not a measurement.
{"formula": "Sb2S3", "space_group": "Pnma", "property": "Seebeck coefficient against doping and temperature", "of": {"carriers": "electrons"}, "method": {"name": "Boltzmann equation at a constant relaxation time, on HSE06's bands with spin–orbit coupling, as our own script fitted them to its levels and r²SCAN's", "program": "Our DFT code and BoltzTraP2 26.3.1", "known_error": "In our only tests with gaps over 1 eV in r²SCAN, on three oxides and TiCoSb, whose gaps reach 2.2 eV, it fell short of all 14 measured coefficients, typically by a third. Our checks add no k-points between the lines that a note describes, so a value can occasionally be off by several times what they show, above all where many bands cross near an edge, as in a supercell."}, "notes": ["Each mass is that of one parabolic band with as many electrons and the same conductivity or Seebeck coefficient.", "While one sign of carrier conducts, the coefficient depends on how the relaxation time changes with energy, and not on its length. The second set of values has scattering in proportion to the density of states, which in doped crystals missed measurements by more, nearly always falling short, and sometimes had the wrong sign.", "The highest power factor is sought among the dopings of 10¹⁷ to 10²¹ per cm³ that give the coefficient the carriers' own sign, and leave the Fermi level within 0.5 eV of the gap.", "Doping only moves the Fermi level in the static crystal's bands, which is crude at 10²¹ per cm³. Phonon drag and polarons are left out, and whether the crystal can be so doped or so heated isn't calculated.", "The remaining notes are on the crystal's structure and ground state.", "The gap in r²SCAN+rVV10 is typically 20 to 30% too narrow, by our tests."], "caution": "Some of these results are doubtful; see the notes after them.", "values": {"net_doping_per_cm3": [1e+18, 1e+19, 1e+20, 1e+21], "seebeck_coefficient_microvolt_per_K": {"300 K": [-525, -329, -146, -19], "600 K": [-602, -404, -209, -45], "900 K": [-642, -443, -247, -72]}, "seebeck_coefficient_with_scattering_by_density_of_states_microvolt_per_K": {"300 K": [-473, -279, -115, 12], "600 K": [-570, -373, -186, -5], "900 K": [-613, -415, -220, -24]}, "seebeck_coefficient_by_axis_microvolt_per_K": {"a": {"300 K": [-506, -310, -129, null], "600 K": [-577, -379, -184, null], "900 K": [-627, -429, -235, null]}, "b": {"300 K": [-528, -332, -149, -18], "600 K": [-606, -408, -213, -40], "900 K": [-643, -445, -247, -62]}, "c": {"300 K": [-513, -317, -133, -25], "600 K": [-586, -388, -193, -82], "900 K": [-638, -440, -246, -122]}}, "conductivity_over_relaxation_time_1e18_per_ohm_m_s": {"300 K": [0.059, 0.59, 5.6, 39], "600 K": [0.053, 0.52, 5.1, 37], "900 K": [0.047, 0.47, 4.6, 34]}, "conductivity_over_relaxation_time_by_axis_1e18_per_ohm_m_s": {"a": {"300 K": [0.0091, 0.09, 0.77, 2.5], "600 K": [0.0068, 0.067, 0.61, 2.9], "900 K": [0.0055, 0.054, 0.51, null]}, "b": {"300 K": [0.14, 1.4, 14, 100], "600 K": [0.13, 1.3, 13, 96], "900 K": [0.12, 1.2, 12, 86]}, "c": {"300 K": [0.025, 0.24, 2.2, 9.6], "600 K": [0.019, 0.19, 1.8, 11], "900 K": [0.017, 0.16, 1.6, 12]}}, "undoped_seebeck_coefficient_microvolt_per_K": {"900 K": -505}, "undoped_seebeck_coefficient_with_scattering_by_density_of_states_microvolt_per_K": {"900 K": -576}, "undoped_seebeck_coefficient_by_axis_microvolt_per_K": {"a": {"900 K": 285}, "b": {"900 K": -698}, "c": {"900 K": 32}}, "undoped_conductivity_over_relaxation_time_1e18_per_ohm_m_s": {"900 K": 0.00017}, "undoped_conductivity_over_relaxation_time_by_axis_1e18_per_ohm_m_s": {"a": {"900 K": 3.6e-05}, "b": {"900 K": 0.00039}, "c": {"900 K": 8.6e-05}}, "undoped_carriers_of_each_sign_per_cm3": {"900 K": 2600000000000000.0}, "fermi_level_above_the_conduction_band_bottom_eV": {"300 K": [-0.09, -0.03, 0.05, 0.29], "600 K": [-0.24, -0.12, 0.01, 0.28], "900 K": [-0.41, -0.23, -0.04, 0.26]}, "conductivity_mass_in_electron_masses": {"300 K": [0.48, 0.48, 0.5, 0.73], "600 K": [0.54, 0.54, 0.56, 0.77], "900 K": [0.6, 0.6, 0.62, 0.84]}, "seebeck_mass_in_electron_masses": {"300 K": [1.3, 1.3, 1.3, 0.62], "600 K": [1.2, 1.2, 1.1, 0.75], "900 K": [1.1, 1.0, 1.0, 0.82]}, "highest_power_factor_over_relaxation_time_1e10_W_per_m_K2_s": {"300 K": 12, "600 K": 23, "900 K": 32}, "doping_at_that_power_factor_per_cm3": {"300 K": 9e+19, "600 K": 2e+20, "900 K": 2e+20}, "seebeck_coefficient_at_that_power_factor_microvolt_per_K": {"300 K": -155, "600 K": -172, "900 K": -177}, "gap_of_these_bands_eV": 1.76}, "structure": {"cell": {"a": 11.472, "b": 3.841, "c": 11.215}, "sites": [["Sb", "4c", 0.029, 0.25, 0.1734], ["Sb", "4c", 0.3525, 0.25, 0.9652], ["S", "4c", 0.0496, 0.25, 0.6224], ["S", "4c", 0.2048, 0.25, 0.3092], ["S", "4c", 0.376, 0.25, 0.5607]], "relaxed_in": "r²SCAN+rVV10", "starting_structure": "a measured one from the Crystallography Open Database"}, "ground_state": {"method": "r²SCAN+rVV10", "program": "our DFT code", "energy_above_hull_meV_per_atom": 0, "magnetic_order": "none"}, "notes_on_the_results": {"notes": ["The bands are r²SCAN's, corrected by a fit to HSE06's own levels at 34 k-points. Near the edges the fit misses a point that is left out of it by about 6 meV, on average.", "The bands have a gap of 1.76 eV, against a gap of 1.43 eV in r²SCAN with spin–orbit coupling.", "Within 0.3 eV of their bottom, the conduction bands have minima at a point near k = (0, 0, 0.36) (2 valleys). Here k is in the reciprocal axes of the conventional cell. Valleys with a barrier of under 15 meV between them count as one. Where two bands cross, the interpolation can make the crossing look like a valley.", "The sums count the calculated bands' states within 1.2 eV of the band edges, with BoltzTraP2's limit on the Fermi function's argument (fd._FD_XMAX) set to 60. For the second set, our script finds the mean squared velocity at each energy in bins of 0.005 meV, on up to eight randomly shifted k-meshes.", "BoltzTraP2 interpolated the bands from 251 k-points that symmetry leaves distinct, and misses further points near the edges by about 2 meV. The crystal's lattice planes lie up to 11.5 Å apart, so each k-point near a band edge was put on a line of 12 across the zone, at right angles to those planes. As a check, the sums were repeated with lines of half as many, and with a Fourier series that is smoother from one line to the next, each time with other random shifts. That changes the given tables of Seebeck coefficients and conductivities by 5% or less, with a coefficient's size taken as at least 86 μV/K and at most 500. Any that it changes by over 5%, or doesn't give, is null, as is an axis's coefficient wherever its conductivity is. So is any mass or power factor that rests on one, or itself changes by over 10%, or whose best doping isn't settled.", "The undoped values hang on the gap, and the coefficient above all on the assumption that electrons and holes have the same relaxation time. At 900 K they hold only for a perfect crystal, since a real one's defects can outnumber so few carriers. At 300 and 600 K so few carriers cross the gap that they aren't given.", "The values without an axis are for grains of all orientations side by side. It can conduct under 5% as well along a as it does at best, so the coefficient there is of little use.", "The remaining notes are on the crystal's structure and ground state.", "Only estimates put some other structures of this formula higher, so one may still be lower. They rest partly on a stored DFT result in ABINIT's r²SCAN, shifted by a fit to the scale of our DFT code's r²SCAN+rVV10, and partly on a structure that a learned potential relaxed, and DFT didn't."]}, "run_times": {"this_property": ["Our DFT code, r²SCAN single point, 2 runs (20 atoms): 10 s (20 k-points) and 14 s (90 k-points) on 4 vCPUs.", "Our DFT code, r²SCAN single point with band energies, 5 runs (20 atoms, 20 k-points): from 15 s (bands at 8 k-points) to 35 s (bands at 16 k-points) on 4 vCPUs, summing to 1.9 min.", "Our DFT code, r²SCAN+SOC single point with band energies, 7 runs (20 atoms, 20 k-points): from 14 s (bands at 4 k-points) to 1.9 min (bands at 57 k-points) on 16 vCPUs, summing to 5.1 min.", "Gaussian-process model of a hybrid's correction to the bands, 3 runs: 2 s each on 4 vCPUs (AMD EPYC), summing to 6 s.", "Our DFT code, HSE06+SOC single point with band energies, 3 runs (20 atoms, 6 k-points, light settings): from 1.7 min (bands at 9 k-points) to 3.4 min (bands at 12 k-points) on 32 vCPUs (AMD EPYC), summing to 7.1 min.", "BoltzTraP2, band interpolation and Boltzmann transport, 3 runs (20 atoms, 16 bands): from 11 s (188 irreducible k-points) to 16 s (251 irreducible k-points) on 4 vCPUs (Intel Xeon), summing to 39 s.", "BoltzTraP2, band interpolation and search for valleys (20 atoms, 16 bands, 142 irreducible k-points): 4 s on 4 vCPUs (Intel Xeon).", "Together these used 5.4 vCPU-hours."]}}